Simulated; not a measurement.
{"reaction": "Ti(OMe)3(OtBu) → Ti(OH)(OMe)3 + Me2C=CH2", "what": "Loss of an alkene from OtBu in (tert-butoxo)trimethoxotitanium, in the gas", "ligands": {"OMe": "methoxo", "OtBu": "tert-butoxo", "OH": "hydroxo"}, "about": "Each species is calculated as one uncharged molecule in vacuum, in its lowest form found, whatever its form in a real solid, liquid or vapour. Molecules are chosen to fill series, and some have never been made.", "series": ["Loss of an alkene from OtBu in M(OMe)3(OtBu), in the gas", "Loss of an alkene from X in Ti(OMe)3X, in the gas", "Loss of an alkene from OtBu in Ti(OtBu)Z3, in the gas"], "method": {"program": "The DFT code, in Gaussian basis sets, with all electrons and scalar relativity (X2C).", "structures": "Shapes, conformers and spins were searched with the learned potential OrbMol-v2. The lowest few of each spin were then relaxed in PBE0-D3(BJ), which also gave the harmonic vibrations. That used x2c-TZVPPall on C and H, and the energies' basis on other atoms.", "energies": "Single points on those structures, each with a search for lower electronic states, in x2c-TZVPPall (quadruple zeta from K on) with added diffuse functions, and with no counterpoise correction. Open shells are unrestricted, and so is a singlet where that lowers it. Each species has the spin that is lowest in ωB97M-V, which is the main method. ωB97M(2) is a double hybrid.", "CCSD(T)": "On restricted Hartree–Fock orbitals, in x2c-TZVPPall, plus MP2's change on going to x2c-QZVPPall with added diffuse functions. Hf to Hg instead have cc-pwCVTZ-PP and cc-pwCVQZ-PP, with core potentials. The valence is correlated, with any shells just under it, and the rest is frozen. It isn't extrapolated to a complete basis.", "thermal_terms": "An ideal gas at 1 bar, of rigid rotors with PBE0-D3(BJ)'s unscaled harmonic vibrations. The entropy of modes under about 100 cm⁻¹ is damped by Grimme's formula. Only one conformer counts, so entropies and free energies of floppy molecules are rough. All the methods share these terms, and the spin–orbit shift.", "charges_and_bond_orders": "Intrinsic charges and spin populations come from the DFT code's own form of intrinsic atomic orbitals, and bond orders are Wiberg–Mayer indices in similar orbitals.", "spin_orbit_coupling": "Only degenerate radicals' first-order lowering is counted, from their PBE0 orbitals, or for a free atom from the DFT code's built-in PBE atom."}, "check_against_measurements": "This kind of step is unchecked, as the check had no such case. On 16 measured enthalpies of reductive elimination (of H2, CH4, SiH4 or a halogen, mostly from groups 13 and 14), ωB97M-V is off by a mean of 11 kJ/mol (3.7%), and passes the marks that were set beforehand.", "check_of_the_search": "Of 139 random reactions that were searched again, with 2.5 times the effort and other random starts, 0 of 263 species and 2 of 32 saddles came out over 4 kJ/mol lower. The largest fall in a barrier was 41 kJ/mol (13%). The reaction enthalpies moved by a mean of 0.1 kJ/mol (0.04%). That leaves out 1 whose repeat hadn't ended.", "products_less_reactants": {"enthalpy_at_298_K_kJ_per_mol": {"ωB97M-V": 73.0, "PBE0-D3(BJ)": 79.3, "r²SCAN-D4": 76.8, "ωB97M(2)": 79.0, "CCSD(T)": 77.8}, "agreement": "The 5 values agree on its sign. They span 6 kJ/mol, or 9% of ωB97M-V's.", "its_parts_kJ_per_mol": {"ωB97M-V electronic energy": 83.5, "spin–orbit shift": 0.0, "PBE0-D3(BJ) zero-point energy": -13.0, "heating to 298 K": 2.4}, "PBE0-D3(BJ)_entropy_at_298_K_J_per_mol_K": 188, "ωB97M-V_Gibbs_energy_at_1_bar_kJ_per_mol": {"298 K": 17, "500 K": -24, "700 K": -64}, "D3(BJ)_dispersion's_part_of_PBE0's_value_kJ_per_mol": 17.4}, "barrier": {"path": "One step, in the reactant's spin, in which a hydrogen moves from the alkyl group's second carbon to the ligand's donor atom, whose bond to that group breaks. No other mechanism was searched, and one may be faster.", "search": "It's the lowest found in 48 tries with the learned potential OrbMol-v2, refined in PBE0-D3(BJ). It was followed downhill to both sides in PBE0-D3(BJ) too.", "check_against_measurements": "This kind of step is unchecked, as the check had no such case. A check on 9 measured activation energies (of β-hydride elimination from alkyls of B, Al and Ga, and of the decay of SiH4, Si2H6 and GeH4) missed its marks, as only 5 gave a saddle in PBE0. With ωB97M-V added for such saddles, 9 of the same cases give one, and ωB97M-V is off by a mean of 10 kJ/mol (6.3%), and most on Si2H6, whose saddle lies under its products. Its changes between like molecules are 83% off, and too few are clear for a verdict.", "from_the_separate_reactants_to_the_saddle_without_tunnelling": {"enthalpy_at_298_K_kJ_per_mol": {"ωB97M-V": 221.9, "PBE0-D3(BJ)": 219.9, "r²SCAN-D4": 204.2, "ωB97M(2)": 219.8, "CCSD(T)": 230.0}, "agreement": "The 5 values agree on its sign. They span 26 kJ/mol, or 12% of ωB97M-V's.", "its_parts_kJ_per_mol": {"ωB97M-V electronic energy": 239.6, "spin–orbit shift": 0.0, "PBE0-D3(BJ) zero-point energy": -18.0, "heating to 298 K": 0.3}, "PBE0-D3(BJ)_entropy_at_298_K_J_per_mol_K": 1, "ωB97M-V_Gibbs_energy_at_1_bar_kJ_per_mol": {"298 K": 222, "500 K": 221, "700 K": 219}, "D3(BJ)_dispersion's_part_of_PBE0's_value_kJ_per_mol": -2.5}, "saddle_in_PBE0-D3(BJ)": {"imaginary_wavenumber_cm⁻¹": 940, "breaking": [{"bond": "C–H", "length_Å": 1.19, "order": 0.59}, {"bond": "O–C", "length_Å": 2.376, "order": 0.14}], "forming": [{"bond": "O–H", "length_Å": 1.572, "order": 0.17}], "moving_hydrogen's_intrinsic_charge_e": 0.32, "centre's_intrinsic_charge_e": 1.46, "atoms_Å": "Ti 0.000 0.000 0.000; C 1.078 0.233 -2.834; O 0.530 -0.354 -1.703; H 2.036 -0.239 -3.087; H 1.256 1.306 -2.692; H 0.409 0.111 -3.694; C 1.372 -2.259 1.282; O 1.107 -0.891 1.214; H 0.483 -2.827 1.586; H 2.161 -2.454 2.019; H 1.711 -2.658 0.318; C -2.907 -0.060 0.803; O -1.722 -0.545 0.275; H -3.166 -0.587 1.730; H -2.847 1.013 1.028; H -3.733 -0.207 0.098; C 0.658 3.591 2.097; C 1.025 2.293 2.531; C 0.089 1.476 3.322; C 2.376 1.765 2.306; O 0.168 1.647 0.412; H 0.293 3.055 1.099; H -0.210 4.039 2.570; H 1.465 4.269 1.842; H -0.944 1.775 3.163; H 0.335 1.660 4.377; H 0.226 0.414 3.120; H 2.318 0.719 1.987; H 2.886 1.784 3.280; H 2.945 2.368 1.603"}}, "rates": {"method": "Transition-state theory for this one path, with no tunnelling or recrossing. It's capped where the step or its reverse would outrun the collisions of hard spheres 5 Å across. It's the forward rate alone, in the high-pressure limit, so a small molecule at a reactor's pressure can be far slower, and a surface far faster. The rates aren't checked against measurements, and an error of 10 kJ/mol changes one 8-fold at 300 °C. The methods share their entropies, whose error can be tenfold too, and isn't in the spread.", "200 °C": {"log10_of_the_rate_per_s": {"ωB97M-V": -11.4, "PBE0-D3(BJ)": -11.1, "r²SCAN-D4": -9.4, "ωB97M(2)": -11.1, "CCSD(T)": -12.3}, "spread_across_methods_in_powers_of_ten": 2.8, "in_ωB97M-V": {"set_by": "the saddle", "ΔH_kJ_per_mol": 222, "log10_of_the_prefactor_of_exp(−ΔH/RT)_per_s": 13.2}}, "300 °C": {"log10_of_the_rate_per_s": {"ωB97M-V": -7.0, "PBE0-D3(BJ)": -6.8, "r²SCAN-D4": -5.4, "ωB97M(2)": -6.8, "CCSD(T)": -7.7}, "spread_across_methods_in_powers_of_ten": 2.4, "in_ωB97M-V": {"set_by": "the saddle", "ΔH_kJ_per_mol": 222, "log10_of_the_prefactor_of_exp(−ΔH/RT)_per_s": 13.3}}, "400 °C": {"log10_of_the_rate_per_s": {"ωB97M-V": -3.9, "PBE0-D3(BJ)": -3.7, "r²SCAN-D4": -2.5, "ωB97M(2)": -3.7, "CCSD(T)": -4.5}, "spread_across_methods_in_powers_of_ten": 2.0, "in_ωB97M-V": {"set_by": "the saddle", "ΔH_kJ_per_mol": 222, "log10_of_the_prefactor_of_exp(−ΔH/RT)_per_s": 13.4}}}, "species": [{"species": "Ti(OMe)3(OtBu)", "name": "(tert-butoxo)trimethoxotitanium", "formula": "C7H18O4Ti", "spin": "singlet", "starts_relaxed": {"by the learned potential": 40, "by DFT, until clearly higher": 2}, "in_PBE0-D3(BJ)": {"bonds_to_the_centre": [{"ligand": "OMe", "count": 3, "distances_Å": {"Ti–O": 1.792}, "bond_order": 0.97, "relaxed_force_constant_N_per_m": 345, "ligand's_intrinsic_charge_e": -0.38}, {"ligand": "OtBu", "count": 1, "distances_Å": {"Ti–O": 1.79}, "bond_order": 0.98, "relaxed_force_constant_N_per_m": 355, "ligand's_intrinsic_charge_e": -0.37}], "angles_degrees": {"O–Ti–O": [109, 110]}, "centre's_charge_e": {"intrinsic": 1.5, "Bader": 2.32}, "dipole_moment_D": 0.31, "highest_filled_level_eV": -7.59, "orbital_gap_eV": 7.09, "zero_point_energy_kJ_per_mol": 657.5, "entropy_at_298_K_J_per_mol_K": 599, "strongest_harmonic_infrared_bands_[cm⁻¹,km/mol]": [[645, 365], [1040, 324], [1167, 467], [1191, 716], [1203, 332]], "atoms_Å": "Ti 0.000 0.000 0.000; C 0.986 -0.433 -2.841; O 0.585 0.219 -1.680; H 0.360 -0.122 -3.684; H 0.908 -1.521 -2.737; H 2.025 -0.182 -3.076; C 0.557 -2.687 1.291; O 0.010 -1.739 0.433; H 1.383 -2.267 1.876; H 0.939 -3.538 0.718; H -0.205 -3.057 1.984; C -2.624 1.447 -0.465; O -1.670 0.641 0.150; H -3.579 0.916 -0.528; H -2.780 2.362 0.116; H -2.318 1.731 -1.477; C 0.485 3.015 1.993; C 1.097 1.657 2.307; C 0.292 0.943 3.384; C 2.551 1.806 2.730; O 1.078 0.875 1.130; H -0.551 2.894 1.672; H 0.501 3.662 2.873; H 1.043 3.503 1.193; H -0.745 0.820 3.062; H 0.296 1.511 4.316; H 0.715 -0.044 3.580; H 2.988 0.826 2.924; H 2.631 2.408 3.637; H 3.125 2.289 1.939"}}, {"species": "Ti(OH)(OMe)3", "name": "hydroxotrimethoxotitanium", "formula": "C3H10O4Ti", "spin": "singlet", "starts_relaxed": {"by the learned potential": 32, "by DFT, until clearly higher": 3}, "in_PBE0-D3(BJ)": {"bonds_to_the_centre": [{"ligand": "OH", "count": 1, "distances_Å": {"Ti–O": 1.821}, "bond_order": 0.93, "relaxed_force_constant_N_per_m": 337, "ligand's_intrinsic_charge_e": -0.43}, {"ligand": "OMe", "count": 3, "distances_Å": {"Ti–O": 1.783}, "bond_order": 0.99, "relaxed_force_constant_N_per_m": 360, "ligand's_intrinsic_charge_e": -0.36}], "angles_degrees": {"O–Ti–O": [107, 108, 110, 111]}, "centre's_charge_e": {"intrinsic": 1.52, "Bader": 2.33}, "dipole_moment_D": 2.09, "highest_filled_level_eV": -7.87, "orbital_gap_eV": 7.12, "zero_point_energy_kJ_per_mol": 361.2, "entropy_at_298_K_J_per_mol_K": 497, "strongest_harmonic_infrared_bands_[cm⁻¹,km/mol]": [[657, 218], [742, 224], [1170, 304], [1192, 858], [3009, 273]], "atoms_Å": "Ti 0.000 0.000 0.000; O -0.150 -1.052 -1.479; H -0.060 -0.801 -2.397; C 0.502 -1.465 2.628; O -0.085 -1.054 1.435; H -0.152 -1.228 3.473; H 1.467 -0.973 2.787; H 0.664 -2.547 2.612; C -2.521 1.631 0.597; O -1.314 1.206 0.052; H -2.763 1.072 1.507; H -2.465 2.694 0.848; H -3.333 1.490 -0.123; C 2.112 2.179 0.011; O 1.534 0.913 -0.013; H 1.347 2.963 0.016; H 2.733 2.294 0.904; H 2.749 2.319 -0.868"}}, {"species": "Me2C=CH2", "name": "isobutene", "formula": "C4H8", "smiles": "C=C(C)C", "spin": "singlet"}], "run_times": ["search over shapes, conformers and spins, with the learned potential OrbMol-v2, 3 runs (12 to 30 atoms): 18 to 516 s each on 4 vCPUs (AMD EPYC, Intel Xeon).", "PBE0-D3(BJ) relaxations and vibrations, in the DFT code (30 atoms): 435 s on 16 vCPUs (AMD EPYC).", "single points in four functionals, with PBE0's charges and bond orders, in the DFT code, 2 runs (30 atoms): 197 to 217 s each on 16 vCPUs (AMD EPYC).", "PBE0-D3(BJ) relaxations and vibrations, in the DFT code (18 atoms): 399 s on 8 vCPUs (AMD EPYC).", "single points in four functionals, with PBE0's charges and bond orders, in the DFT code (18 atoms): 111 s on 8 vCPUs (AMD EPYC).", "PBE0-D3(BJ) relaxations and vibrations, in the DFT code (12 atoms): 16 s on 4 vCPUs (AMD EPYC).", "single points in four functionals, with PBE0's charges and bond orders, in the DFT code (12 atoms): 53 s on 4 vCPUs (AMD EPYC).", "CCSD(T) in a triple-zeta basis, and MP2 in a quadruple-zeta one, in the DFT code, 2 runs (30 atoms): 42 to 44 s each on one H200.", "CCSD(T) in a triple-zeta basis, and MP2 in a quadruple-zeta one, in the DFT code (18 atoms): 495 s on 16 vCPUs (AMD EPYC).", "CCSD(T) in a triple-zeta basis, and MP2 in a quadruple-zeta one, in the DFT code (12 atoms): 16 s on 8 vCPUs (AMD EPYC).", "search for the saddle point, with the learned potential OrbMol-v2 (30 atoms): 1,322 s on 4 vCPUs (AMD EPYC).", "PBE0-D3(BJ) saddle search and vibrations, in the DFT code (30 atoms): 742 s on 16 vCPUs (AMD EPYC)."]}